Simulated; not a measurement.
{"formula": "Sc4MgRu", "space_group": "P4/mmm", "property": "relaxed structure and formation energy", "method": {"name": "r²SCAN", "program": "dft", "known_error": "On alloys and other crystals with few anions or none in our tests, it missed measured formation enthalpies by 0.05 eV per atom and volumes by 1.5% on average. Its competing phases and elements may have used any of our builds. Put on one zero, their energies agreed within 0.13 meV per atom in nine of ten, but about one magnetic run in fifty ended in another state."}, "notes": ["A learned potential took the relaxation's first steps, and DFT finished it. No distortion of lower symmetry was looked for, except any that an order of spins or orbitals brings, so the crystal may be unstable against one.", "The hull is built from a list of measured and predicted phases of these elements, in the same method. Most of those were relaxed by a learned potential and then loosely by DFT, which in a few left the potential's cell as it was.", "In our tests the cohesive energies of 22 transition metals missed by 0.4 eV per atom on average, and a compound carries its elements' errors in proportion.", "The states at the Fermi level are averaged over about 0.1 eV.", "A label such as Sc1 counts that element's sites, in the structure's order.", "The formation energy is relative to hcp Sc (ferromagnetic in r²SCAN, unlike the real metal; the moments lower that metal by about 40 meV per Sc atom), hcp Mg and hcp Ru.", "Our list of phases has no other structure of this formula, so none was compared.", "r²SCAN can give a metal moments that are too large, or that the real one lacks, and can choose the wrong order."], "values": {"formation_energy_eV_per_atom": -0.237, "energy_above_hull_meV_per_atom": 47, "cohesive_energy_eV_per_atom": 4.26, "band_gap_eV": 0.0, "states_at_fermi_level_per_eV_per_atom": 0.64, "unenhanced_sommerfeld_coefficient_mJ_per_K2_per_mol_of_atoms": 1.5, "density_g_per_cm3": 3.89, "volume_Å3_per_atom": 21.7, "magnetic_order": "antiferromagnetic", "kind_of_order_is_decided_in_this_method": true, "net_moment_μB_per_formula_unit": 0.0, "dimensions_of_bonding": 3, "is_polar": false, "nearest_neighbours_Å": {"Sc–Ru": 2.76, "Sc–Mg": 3.23}, "neighbours": {"Sc1": "4 Ru at 2.76 Å and 9 Sc (1 at 3.02, 4 at 3.27 and 4 at 3.28 Å)", "Sc2": "4 Mg at 3.23 Å and 8 Sc (4 at 3.27 and 4 at 3.28 Å) [cuboctahedron]", "Mg": "8 Sc at 3.23 Å and 4 Mg at 3.27 Å [cuboctahedron]", "Ru": "8 Sc at 2.76 Å [cube]"}, "shortest_distances_of_other_pairs_Å": {"Ru–Ru": 3.27}, "lowest_mixture_of_other_formulas": [{"formula": "Sc2MgRu", "space_group": "P4/mmm", "share_of_atoms": 0.667, "formation_energy_eV_per_atom": -0.425, "structure_is_from": "the Materials Project"}, {"formula": "Sc", "share_of_atoms": 0.333}], "energy_above_that_mixture_meV_per_atom": 47}, "structure": {"cell": {"a": 3.273, "c": 12.155}, "sites": [["Sc", "2g", 0, 0, 0.3758], ["Sc", "2h", 0.5, 0.5, 0.1851], ["Mg", "1a", 0, 0, 0], ["Ru", "1d", 0.5, 0.5, 0.5]], "relaxed_in": "r²SCAN", "before_relaxation": {"source": "a calculated one from the Alexandria database", "space_group": "P4/mmm", "cell": {"a": 3.263, "c": 12.223}, "sites": [["Sc", "2g", 0, 0, 0.3754], ["Sc", "2h", 0.5, 0.5, 0.1778], ["Mg", "1a", 0, 0, 0], ["Ru", "1d", 0.5, 0.5, 0.5]]}}, "run_times": {"relaxation_and_ground_state": ["The learned potential PET-MAD, first guess at the structure, which DFT may not use (6 atoms): 20 s on 4 vCPUs (AMD EPYC).", "r²SCAN single point, 10 runs: from 6 s (6 atoms, 256 k-points, light settings) to 30 s (12 atoms, 128 k-points, spin-polarised, light settings) on 4 vCPUs (AMD EPYC), summing to 3.1 min.", "r²SCAN single point (12 atoms, 324 k-points, spin-polarised): 12 s on 16 vCPUs (AMD EPYC).", "r²SCAN relaxation (6 atoms, 256 k-points, spin-polarised, 10 steps): 18 s on 16 vCPUs (AMD EPYC).", "r²SCAN single point, 5 runs (12 atoms, 128 k-points, spin-polarised, light settings): 27 s to 4.1 min each on 4 vCPUs (AMD EPYC), summing to 6.0 min.", "r²SCAN single point with band energies (12 atoms, 324 k-points, bands at 100 k-points, spin-polarised): 11 s on 16 vCPUs (AMD EPYC).", "Together these used 49 vCPU-minutes."]}}